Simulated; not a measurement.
{"series": "CCCHCHO* → CCCHCO* + H*, on the clean faces of conductors", "what_changes": "the face", "about": "These values are gathered from the members' own records, and the series may have further members that aren't given here. A pair of members is compared in the methods that have both. The methods disagree on it if two put it in opposite orders, each by more than any stated margin, and it's otherwise too close to tell if one is within that margin. Signs are counted likewise. A percentage is null where the mean size is within the margin. Agreement between methods doesn't show that they're right.", "quantities": [{"quantity": "the reaction's energy, in eV", "methods_and_checks": ["Plane-wave PAW DFT. rev-vdW-DF2 made the structures and vibrations, from starts that learned potentials proposed, and r²SCAN+rVV10, optB88-vdW and RPBE are single points on those structures. optB88-vdW is close kin to rev-vdW-DF2, so their agreement shows little, and RPBE has no dispersion, so it binds large fragments too weakly. A star marks what is adsorbed. Each fragment is alone in its cell on a clean face, where a film that grows is crowded and rough. Energies are electronic, with no zero-point energy unless they say so. Against 9 binding energies of H, O and small molecules on Ru, Rh and Ir, derived from measurements, the mean absolute error was 0.33 eV (29% of the mean size) in rev-vdW-DF2, 0.49 (43%) in r²SCAN+rVV10, 0.33 (29%) in optB88-vdW and 0.29 (25%) in RPBE. In rev-vdW-DF2, all of them were too strong. RPBE's error is mostly that of NH₃ and two alkanes, which it binds too weakly or not at all. In rev-vdW-DF2, 7 differences between them of over 0.2 eV (0.61 on average) were 25% off, and 100% had the right sign. So rev-vdW-DF2 missed our pass mark (0.2 eV and 25%, with differences under 50% off and 85% right in sign). Trends between faces are barely tested. No measured case had a halogen, a precursor or a large ligand, or was on Mo or a compound."], "members": [{"member": "Cu(111)", "rev-vdW-DF2": 0.84, "r²SCAN+rVV10": 0.72, "optB88-vdW": 0.96, "RPBE": 0.99}, {"member": "Ir(100)", "rev-vdW-DF2": -0.24, "r²SCAN+rVV10": -0.3, "optB88-vdW": -0.22, "RPBE": -0.39}, {"member": "Rh(100)", "rev-vdW-DF2": 0.0, "r²SCAN+rVV10": -0.02, "optB88-vdW": 0.06, "RPBE": -0.05}], "agreement": {"margin": 0.05, "all methods but RPBE": {"on_each_member's_sign": {"agree": 2, "disagree": 0, "too_close_to_tell": 1}, "on_each_pair's_order": {"agree": 3, "disagree": 0}}, "all methods": {"on_each_member's_sign": {"agree": 2, "disagree": 0, "too_close_to_tell": 1}, "on_each_pair's_order": {"agree": 3, "disagree": 0}}, "r²SCAN+rVV10 against rev-vdW-DF2": {"on_each_member's_sign": {"agree": 2, "disagree": 0, "too_close_to_tell": 1}, "on_each_pair's_order": {"agree": 3, "disagree": 0}, "mean_difference": -0.0667, "mean_absolute_difference_as_percent_of_the_mean_size": 18.5, "mean_absolute_difference_in_changes_between_members_as_percent_of_their_mean_size": 9.3}, "optB88-vdW against rev-vdW-DF2": {"on_each_member's_sign": {"agree": 2, "disagree": 0, "too_close_to_tell": 1}, "on_each_pair's_order": {"agree": 3, "disagree": 0}, "mean_difference": 0.0667, "mean_absolute_difference_as_percent_of_the_mean_size": 18.5, "mean_absolute_difference_in_changes_between_members_as_percent_of_their_mean_size": 9.3}, "RPBE against rev-vdW-DF2": {"on_each_member's_sign": {"agree": 2, "disagree": 0, "too_close_to_tell": 1}, "on_each_pair's_order": {"agree": 3, "disagree": 0}, "mean_difference": -0.0167, "mean_absolute_difference_as_percent_of_the_mean_size": 32.4, "mean_absolute_difference_in_changes_between_members_as_percent_of_their_mean_size": 27.8}}}, {"quantity": "the barrier, as the rise from the reactants to the highest of them, the top and the products, in eV", "methods_and_checks": ["Plane-wave PAW DFT. rev-vdW-DF2 made the structures and vibrations, from starts that learned potentials proposed, and r²SCAN+rVV10, optB88-vdW and RPBE are single points on those structures. optB88-vdW is close kin to rev-vdW-DF2, so their agreement shows little, and RPBE has no dispersion, so it binds large fragments too weakly. A star marks what is adsorbed. Each fragment is alone in its cell on a clean face, where a film that grows is crowded and rough. Energies are electronic, with no zero-point energy unless they say so. Against 15 barriers of small molecules on Ru, Rh, Ir and NiAl, derived from measurements (three are those of functionals that match molecular beams, one of them RPBE), the mean absolute error was 0.41 eV (46% of the mean size) in rev-vdW-DF2, 0.50 (55%) in r²SCAN+rVV10, 0.35 (39%) in optB88-vdW and 0.16 (18%) in RPBE. On average rev-vdW-DF2 put the 7 from the gas 0.56 eV (77%) too low, the 5 splittings on the surface 0.29 eV (31%) too low and the 3 recombinations 0.28 eV (22%) too high. In rev-vdW-DF2, 29 differences between them of over 0.2 eV (0.87 on average) were 58% off, and 86% had the right sign. So rev-vdW-DF2 missed our pass mark (0.2 eV and 25%, with differences under 50% off and 85% right in sign). RPBE met it. Trends between faces are barely tested. No measured case had a halogen, a precursor or a large ligand, or was on Mo or a silicide."], "members": [{"member": "Cu(111)", "rev-vdW-DF2": 1.12, "r²SCAN+rVV10": 1.28, "optB88-vdW": 1.17, "RPBE": 0.99}, {"member": "Ir(100)", "rev-vdW-DF2": 0.59, "r²SCAN+rVV10": 0.64, "optB88-vdW": 0.59, "RPBE": 0.39}, {"member": "Rh(100)", "rev-vdW-DF2": 0.64, "r²SCAN+rVV10": 0.6, "optB88-vdW": 0.7, "RPBE": 0.67}], "agreement": {"margin": 0.05, "all methods but RPBE": {"on_each_member's_sign": {"agree": 3, "disagree": 0}, "on_each_pair's_order": {"agree": 2, "disagree": 0, "too_close_to_tell": 1}}, "all methods": {"on_each_member's_sign": {"agree": 3, "disagree": 0}, "on_each_pair's_order": {"agree": 2, "disagree": 0, "too_close_to_tell": 1}}, "r²SCAN+rVV10 against rev-vdW-DF2": {"on_each_member's_sign": {"agree": 3, "disagree": 0}, "on_each_pair's_order": {"agree": 2, "disagree": 0, "too_close_to_tell": 1}, "mean_difference": 0.0567, "mean_absolute_difference_as_percent_of_the_mean_size": 10.6, "mean_absolute_difference_in_changes_between_members_as_percent_of_their_mean_size": 37.7}, "optB88-vdW against rev-vdW-DF2": {"on_each_member's_sign": {"agree": 3, "disagree": 0}, "on_each_pair's_order": {"agree": 2, "disagree": 0, "too_close_to_tell": 1}, "mean_difference": 0.0367, "mean_absolute_difference_as_percent_of_the_mean_size": 4.7, "mean_absolute_difference_in_changes_between_members_as_percent_of_their_mean_size": 11.3}, "RPBE against rev-vdW-DF2": {"on_each_member's_sign": {"agree": 3, "disagree": 0}, "on_each_pair's_order": {"agree": 2, "disagree": 0, "too_close_to_tell": 1}, "mean_difference": -0.1, "mean_absolute_difference_as_percent_of_the_mean_size": 15.3, "mean_absolute_difference_in_changes_between_members_as_percent_of_their_mean_size": 43.4}}}]}